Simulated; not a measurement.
{"formula": "Pt2AlSn", "space_group": "P2_1/m", "property": "Bader charges", "method": {"name": "r²SCAN, with Bader's analysis of the density", "program": "our DFT code", "known_error": "In our tests on over 100 crystals, our DFT code's and VASP's mean charges of an element differed by 0.01 e in the median, and by about 0.3 e at most, in perchlorates, where our DFT code's match a calculation with all the electrons."}, "notes": ["A Bader charge is not an oxidation state: in a salt it's usually smaller, and in an alloy it also counts how the atoms share the space.", "Our own script averages the atoms' charges, and gives any maximum of the density on a bond between two like atoms of a non-metal or metalloid to those atoms.", "Electrons between the atoms, as in an electride, count as an atom's unless the density has a maximum there.", "The values leave out spin–orbit coupling."], "structure": {"cell": {"a": 4.013, "b": 5.481, "c": 6.61, "beta": 97.31}, "sites": [["Pt", "4f", 0.1953, 0.0018, 0.2152], ["Al", "2e", 0.6643, 0.25, 0.0872], ["Sn", "2e", 0.2657, 0.25, 0.5823]], "relaxed_in": "r²SCAN", "starting_structure": "a calculated one from the Alexandria database"}, "values": {"mean_charges_e": {"Pt": -1.49, "Al": 2.09, "Sn": 0.89}, "mean_basin_volumes_Å3": {"Pt": 24.0, "Al": 5.9, "Sn": 18.2}}, "ground_state": {"method": "r²SCAN", "program": "our DFT code", "energy_above_hull_meV_per_atom": 76, "magnetic_order": "none"}, "run_times": {"this_property": ["Our DFT code, r²SCAN single point with Bader charges (8 atoms, 624 k-points): 12 s on 16 vCPUs (AMD EPYC)."]}}